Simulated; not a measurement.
{"formula": "Ca6MgIn", "space_group": "I4/mmm", "property": "orbital make-up of the electronic states", "method": {"name": "r²SCAN, with Löwdin's projections of the states", "program": "our DFT code", "known_error": "In our tests on 61 crystals, our DFT code and VASP agreed within 0.05 eV on a centre and 1 point on a share nine times in ten, but another choice of orbitals often changes a share by 10 to 60% of itself, and typically moves a centre by 0.1 eV, or by 0.3 for an early metal's d and 0.7 for a metal's p."}, "notes": ["Our DFT code projects the states on free atoms' orbitals, made orthogonal by Löwdin's method, and our own script averages over energy, so counts and shares are approximate.", "A shell's centre is the mean energy of the middle 80% of its filled states, over all its element's atoms, and its marks are the means around their 10% and 90% points. Its count includes its share of the bonds, so a formally empty shell has one too.", "Energies are from the Fermi level, and states are counted down to −17 eV. A shell may have gaps between its marks, so its centre is a mean and needn't be a level. Weight in a distant band can pull a mark far out, and the centre too.", "Densities of states are of both spins, and are converged to about 5%, except beside narrow peaks and in dips. Those at the Fermi level are averaged over about 0.1 eV, so beside a steep edge they take in its tail.", "The rest of the states lies in shells that aren't named, such as most elements' outer s, or in no orbital, as between the atoms. Most metals' empty p shells aren't projected on, so their neighbours' counts and shares take in part of that weight.", "The empty d shell of Ca is projected on for the shares, and not for the counts.", "The d shell of Ca is wide enough to take in part of the neighbours' states, so its weight at the Fermi level can be too high.", "These states are calculated without spin–orbit coupling, which would split In 5p."], "values": {"filled_shells": {"In 5s": {"electrons_per_atom": 1.7, "centre_eV": -5.16, "lower_mark_eV": -6.0, "upper_mark_eV": -2.3}, "In 5p": {"electrons_per_atom": 3.8, "centre_eV": -1.26, "lower_mark_eV": -3.0, "upper_mark_eV": -0.3}}, "states_at_the_fermi_level_per_eV_per_atom": 0.77, "mean_states_per_eV_per_atom_in_ranges_from_the_fermi_level": {"−1.5 to 0 eV": 0.72, "−0.3 to 0 eV": 0.94, "0 to 0.3 eV": 0.63, "0 to 1.5 eV": 1.02}, "shares_at_the_fermi_level_percent": {"Ca 3d": 60, "In 5p": 12, "the rest": 28}, "states_at_the_fermi_level_per_eV_per_atom_of_its_element": {"Ca 3d": 0.62, "In 5s": 0.023, "In 5p": 0.76}}, "structure": {"cell": {"a": 5.486, "c": 19.216}, "sites": [["Ca", "4e", 0, 0, 0.2488], ["Ca", "8g", 0, 0.5, 0.1007], ["Mg", "2a", 0, 0, 0], ["In", "2b", 0, 0, 0.5]], "relaxed_in": "r²SCAN", "starting_structure": "a calculated one from the Alexandria database"}, "ground_state": {"method": "r²SCAN", "program": "our DFT code", "energy_above_hull_meV_per_atom": 41, "magnetic_order": "none"}, "notes_on_the_results": {"notes": ["Within 1.5 eV of the Fermi level the density of states, per eV and atom and averaged over about 0.1 eV, is highest (1.63) at +1.10 eV. Within 1.5 eV of the Fermi level it is lowest (0.51) at the lower end of that range."]}, "run_times": {"this_property": ["Our DFT code, r²SCAN single point with density of states, 2 runs (8 atoms, 7×7×7 k-mesh, 13×13×13 k-mesh for the density of states): 20 to 21 s each on 16 vCPUs (AMD EPYC).", "Of these, the runs added for the analysis of the shells (methods run: r²SCAN) used 5.6 vCPU-minutes.", "Of these, the runs added for the analysis of the Fermi level (methods run: r²SCAN) used 5.3 vCPU-minutes.", "A calculation may also rest on runs that weren't added for it."]}}